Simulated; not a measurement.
{"formula": "AgBiP2Se6", "space_group": "R-3", "property": "point defect", "of": {"defect": "F on Se's site", "site": ["Se", "18f", 0.0009, 0.3746, 0.6274]}, "method": {"name": "HSE06 supercell at one k-point, with the atoms held where r²SCAN+rVV10 left them after a search in PBEsol, and corrected for its size", "program": "VASP 6.6.1, with our DFT code for the band gap and the permittivities, our DFT code for the step to the valence-band top, and pydefect 0.10.1 for the correction", "known_error": "Twenty donors' levels were 0.13 eV from measured ones on average, but the eight deeper than 0.1 eV were 0.3 off and the worst 1.2. Any check of this hybrid's levels against measurement, here or in the notes, used r²SCAN's step from the supercell's highest filled level to the valence-band top. None was repeated with the hybrid's own step, which is used here. That step is calculated in our DFT code, and is taken to be the same in VASP."}, "notes": ["Only the nearest neighbours are listed, so longer bonds may be left out.", "The remaining notes are on the crystal's structure and ground state.", "r²SCAN+rVV10 puts Cu's and Ag's filled d levels too high, so such a compound's gap is typically 0.6 to 1.1 eV too narrow, and can close.", "With spin–orbit coupling a gap in r²SCAN+rVV10 is usually too narrow, so it needn't be nearer the real one than the gap without."], "caution": "Some of these results are doubtful; see the notes after them.", "structure": {"cell": {"a": 6.665, "c": 40.044}, "sites": [["Ag", "6c", 0, 0, 0.0932], ["Bi", "6c", 0, 0, 0.4125], ["P", "6c", 0, 0, 0.2223], ["P", "6c", 0, 0, 0.2789], ["Se", "18f", 0.0009, 0.3746, 0.6274], ["Se", "18f", 0.0113, 0.6475, 0.8716]], "relaxed_in": "r²SCAN+rVV10", "starting_structure": "a measured one from the Crystallography Open Database"}, "values": {"host_band_gap_eV": 2.04, "stable_charges": [1, -1], "transition_levels": [{"charges": "+1/-1", "above_valence_band_eV": 0.99, "below_conduction_band_eV": 1.05}]}, "ground_state": {"method": "r²SCAN+rVV10", "program": "our DFT code", "energy_above_hull_meV_per_atom": 0, "magnetic_order": "none"}, "notes_on_the_results": {"notes": ["Charges from +3 to −1 were calculated, in a supercell of 60 atoms whose images lie 11.5 Å apart. There, at one mean-value k-point, away from Γ, VASP relaxed 16 defect structures with PBEsol, and then, with r²SCAN+rVV10, the best at each charge that the defect held. A relaxation stops, often at its first step in the second functional, once it is predicted to gain under 4 meV more in the first or 8 meV in the second, and that gain is counted. One that runs out of steps may have up to 50 meV left. The size correction (after Kumagai and Oba) uses a static permittivity taken as 8 to 25 by axis. In our DFT code's perturbation theory with r²SCAN a polar vibration is too near zero in frequency to fix the permittivity, and that vibration is taken as real and very soft. Of two sites it is on the one that is lowest at a charge of +1, by 0.06 eV in PBEsol. Its other charges were started only there, and on another site its levels may differ.", "VASP then ran HSE06 on four of the defect's structures and on the perfect cell, with the atoms held. Those are the states that were stable in r²SCAN or might become so, and the hybrid hasn't tested any other charge. The valence-band top is the perfect cell's highest level, moved by HSE06's own step from its k-point to the true top, and the gap of 2.0 eV is HSE06's by our DFT code. These values leave out spin–orbit coupling, which narrows the ground state's gap by 0.36 eV. The step from the perfect cell's highest filled level to the valence-band top is 0.12 eV, by two HSE06 runs in our DFT code on r²SCAN+rVV10's structures: the perfect supercell at its one k-point, and the crystal's own cell on a k-mesh. Having only one k-point shifts that level, usually downwards through the exact exchange, and counting the step from it cancels that error.", "As the Fermi level rises through the gap, the defect's charge goes from +1 to −1. (+1/−1) lies 0.99 eV above the valence-band top and 1.05 eV below the conduction-band bottom. It takes more than one electron at once (negative U), and there the charge 0 lies 0.45 eV higher.", "Counting from the valence-band top, the study from r²SCAN+rVV10's energies, in the same gap, has (+1/−1) at 0.87 eV.", "At a charge of +1, it has 1 P at 1.62 Å, where Se had 1 P at 2.19 Å, and lies 0.8 Å off the site. At a charge of −1, it has 1 Bi at 2.13 Å, where Se had 1 P at 2.19 Å (of which 1 P is now 2.78 Å away), and lies 1.1 Å off the site.", "At a charge of +1, HSE06 leaves a force of 0.7 eV/Å, net of any in the perfect cell, on an atom, so that state might gain up to some tenths of an eV by relaxing.", "The remaining notes are on the crystal's structure and ground state.", "The ground state's band edges weren't searched for again with spin–orbit coupling, so its gap with that may be too wide."]}, "run_times": {"this_property": ["Our DFT code, r²SCAN single point (20 atoms, 25 k-points): 11 s on 4 vCPUs (AMD EPYC).", "Our DFT code, r²SCAN single point (20 atoms, 98 k-points): 10 s on 16 vCPUs (AMD EPYC).", "Our DFT code, r²SCAN single point with band energies, 3 runs (20 atoms, 25 k-points): from 8 s (bands at 19 k-points) to 10 s (bands at 41 k-points) on 16 vCPUs (AMD EPYC), summing to 27 s.", "Our DFT code, r²SCAN single point with band energies (20 atoms, 49 k-points, bands at 4 k-points): 20 s on 4 vCPUs (AMD EPYC).", "Our DFT code, HSE06 single point with band energies (20 atoms, 25 k-points, bands at 3 k-points): 3.7 min on 16 vCPUs (AMD EPYC).", "Our DFT code, r²SCAN DFPT Γ-point phonons, permittivity and Born charges with their ground state (20 atoms, 32 k-points, further k-points of its own for the field's response): 3.4 min on 16 vCPUs (AMD EPYC).", "pydefect, finite-size charge corrections, 41 runs: 2 to 4 s each on 4 vCPUs, summing to 95 s.", "Our DFT code, HSE06 single point of the perfect supercell for the step to the valence-band top (60 atoms, 1 k-point): 41 s on 16 vCPUs (Intel Xeon).", "Our DFT code, HSE06 single point with band edges for the step to the valence-band top (20 atoms, 50 k-points): 85 s on 16 vCPUs (Intel Xeon).", "Its runs, timed or not, include those on the perfect crystal, and the semilocal search for the defect's structures."]}}